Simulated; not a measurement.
{"formula": "Rb2LaThS4", "space_group": "P2/m", "property": "optical response and colour of a metal", "method": {"name": "r²SCAN+rVV10", "program": "dft", "known_error": "In our tests on 21 metals, its reflectance near 633 nm missed the measured one by 4 percentage points in the median, but by 19 to 28 in copper, TiN and AuAl₂, and in an earlier test by 38 in VN."}, "notes": ["The spectrum is that of independent particles, without local fields or spin–orbit coupling. The free electrons' damping isn't calculated, but taken as 0.1 eV. The transitions between bands are smeared by 0.1 eV, and their lifetimes, which would smooth peaks and dips, are left out.", "A reflectance is a flat surface's at normal incidence, and the colour is that of its mirror reflection in daylight. They and ε are means over polarisations. The film is free-standing and has that mean ε, and the sunlight is AM1.5G. The sphere is far smaller than the wavelength, and a value for a range is a mean over photon energy. The dip is the lowest clear local minimum from 390 to 750 nm, and its place is only rough.", "r²SCAN+rVV10 misplaces the f levels of La, so the transitions from or to them are unreliable.", "The lowest plasmon is taken as the first energy at which ε₁ rises through zero with an ε₂ under 2, or under 5 if that zero is sharp. The strongest peak of energy loss can lie far higher. Over 8 eV ε₁ often grazes zero, so the plasmon can be many eV wide, and another zero could have counted. Its energy hasn't been tested against measurement."], "structure": {"cell": {"a": 7.286, "b": 4.202, "c": 8.011, "beta": 107.58}, "sites": [["Rb", "1a", 0, 0, 0], ["Rb", "1e", 0.5, 0.5, 0], ["La", "1f", 0, 0.5, 0.5], ["Th", "1g", 0.5, 0, 0.5], ["S", "2m", 0.245, 0, 0.7045], ["S", "2n", 0.2749, 0.5, 0.2975]], "relaxed_in": "r²SCAN+rVV10", "starting_structure": "a calculated one from the Alexandria database"}, "values": {"unscreened_plasma_energy_of_free_electrons_eV": 2.18, "least_unscreened_plasma_energy_over_polarisations_eV": 1.85, "polarisation_of_plasmon_and_onset": "in the direction in which the crystal conducts best", "lowest_plasmon_eV": 11.65, "interband_onset_eV": null, "reflectance_percent": {"450 nm": 14, "550 nm": 12, "633 nm": 15, "650 nm": 14}, "permittivity_at_633_nm": {"ε1": 4.8, "ε2": 1.7}, "dip_in_reflectance": {"wavelength_nm": 520, "reflectance_percent": 10}, "interband_ε2": {"0.5 eV": 0.45, "0.75 eV": 0.96, "1 eV": 3.1, "1.25 eV": 1.8, "1.5 eV": 1.1, "2 eV": 2.0, "3 eV": 0.47, "5 eV": 6.5}, "colour_CIELAB": {"L*": 42, "a*": 11, "b*": -2, "C*": 11}, "sunlight_absorbed_by_an_opaque_piece_percent": 83, "daylight_through_a_10_nm_film_percent": 84, "width_of_hyperbolic_range_eV": 0.0, "absorption_of_a_small_sphere_in_water_um2_per_um3": {"400 to 700 nm": 3.6, "700 to 1350 nm": 7.6}, "mean_interband_ε2_from_800_to_2500_nm": 1.6}, "ground_state": {"method": "r²SCAN+rVV10", "program": "dft", "energy_above_hull_meV_per_atom": 39, "magnetic_order": "none"}, "notes_on_the_results": {"notes": ["The free electrons' plasma energy is 2.18 eV (2.4 along b, 2.3 at 6° from a and 1.8 nearly perpendicular to the ab plane). The plasmon is given for light polarised in the direction in which the crystal conducts best. That polarisation's ε₁ first rises through zero at 0.95 eV, but with an ε₂ of 3.1 that is too damped to count as a plasmon. With such a loss a zero counts only if its width is under a fifth of its energy, and this one's width is more than that energy. The lowest zero that is sharp, or has little loss, is the plasmon at 11.65 eV.", "Up to 8 eV, the mean ε₂ of the transitions between bands has 5 peaks, of which the lowest in energy and the most prominent are 3.0 at 1.0 eV, 2.4 at 2.1 eV, 4.1 at 3.9 eV and 6.5 at 5.0 eV. For light polarised in the direction in which the crystal conducts best, the ε₂ of the transitions between bands is already over 1 at 0.3 eV, the lowest energy that is looked at, so no onset is given. But it falls under 1 higher up. Counting only energies below 5 eV, it stays there longest from 2.46 eV, and that stretch ends at 3.48 eV. A clear window, in which it stays under 1 just above the plasmon, is looked for only where the plasmon lies under 5 eV.", "At 633 nm, depending on the polarisation, the reflectance runs from 9 to 19%, a contrast of 10 points.", "Between 0.5 and 5 eV, a small sphere of it in water absorbs with its most prominent peak at 0.64 eV, where its cross-section for each volume is 22 μm² per μm³ and ε is −2.8 + 1.4i for the polarisation that absorbs most. By 5 eV that cross-section has risen further, to 31. The sphere's plasmon needs ε₁ near −3.5 and a small ε₂.", "From 7.77 eV to 8 eV, the highest that is looked at, ε₁ is negative for one polarisation and positive for another, and that is the widest of several such stretches. But to count as hyperbolic it has to be larger in size than ε₂ in both, and no such range is 0.05 eV wide. Within that stretch it comes nearest at 7.99 eV, where ε is −0.88 + 5.5i along b and 1.3 + 6.7i nearly perpendicular to the ab plane."]}, "run_times": {"this_property": ["r²SCAN+rVV10 single point with independent-particle optics (8 atoms, 250 k-points, 122 bands, k·p interpolation between the k-points): 43 s on 16 vCPUs (Intel Xeon)."]}}